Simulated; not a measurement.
{"formula": "MgZn3O4", "space_group": "Pmn2_1", "property": "core-level shift in X-ray photoemission", "of": {"line": "Zn 2p", "reference": "zinc, in space group 194"}, "method": {"name": "r²SCAN without spin–orbit coupling, with a core electron taken out of one atom in a supercell of 64 atoms, and the valence electrons relaxed (ΔSCF). Our own script subtracts the reference crystal's result", "program": "VASP 6.6.1, with our DFT code and pydefect 0.10.1 for a charged supercell's images", "known_error": "In our tests on 16 lines of oxides with a gap, 11 shifts were 0.4 to 1.5 eV above the measured ones, by 1.1 on average, and the others, which were Ti's and those of the narrow-gap Bi₂O₂Se, were up to 0.8 below them."}, "notes": ["The hole leaves the supercell charged. The screening part includes a correction of +0.60 eV for its periodic images, with the electrons' permittivity of 3.7 to 3.8 that our DFT code gives in r²SCAN.", "Counted from the valence band's top, as the known error's measurements of such crystals are too, a shift tells as much of that top as of the atom's charge. Counted from the Fermi level, as most spectra are, the line would lie higher by up to that top's real distance from the conduction band. The top is r²SCAN's, whose error differs between kinds of state, so a small shift between two crystals with unlike tops may be the functional's.", "The sites of Zn are numbered as the structure lists them, and a value without a site is the mean over its atoms.", "A positive shift is a higher binding energy than the reference's. The initial-state part is from the level's depth in the ground state, and the screening part is positive where the hole is screened less well than in the reference. Satellites, vibrations and surfaces are left out.", "The level's depth is from the crystal's own cell, and the screening part from two runs of the supercell with the same settings, with the hole and without. There the hole's atom is a species of its own, and the others may have softer PAW files.", "The reference was calculated at its measured structure.", "The remaining notes are on the crystal's structure and ground state.", "The gap of an oxide of Zn, Cd, In or tetravalent Sn in r²SCAN is often half the real one."], "values": {"binding_energy_from_the_valence_band_top_eV": 1019.72, "binding_energy_shift_eV": -2.08, "initial_state_part_eV": -4.23, "screening_part_eV": 2.14, "binding_energy_from_the_valence_band_top_by_site_eV": {"Zn1": 1019.72, "Zn2": 1019.72}, "binding_energy_shift_by_site_eV": {"Zn1": -2.08, "Zn2": -2.08}, "initial_state_part_by_site_eV": {"Zn1": -4.23, "Zn2": -4.22}, "screening_part_by_site_eV": {"Zn1": 2.14, "Zn2": 2.14}, "counted_from": "the valence band's top", "reference_counted_from": "the Fermi level"}, "structure": {"cell": {"a": 6.486, "b": 5.617, "c": 5.187}, "sites": [["Mg", "2a", 0, 0.1659, 0], ["Zn", "2a", 0, 0.8307, 0.4997], ["Zn", "4b", 0.2499, 0.3342, 0.5], ["O", "2a", 0, 0.1657, 0.6195], ["O", "2a", 0, 0.8339, 0.1175], ["O", "4b", 0.2487, 0.3326, 0.1178]], "relaxed_in": "r²SCAN", "starting_structure": "a calculated one from the Alexandria database"}, "ground_state": {"method": "r²SCAN", "program": "our DFT code", "energy_above_hull_meV_per_atom": 24, "magnetic_order": "none"}, "run_times": {"this_property": ["Our DFT code, r²SCAN DFPT permittivity and Born charges with their ground state (16 atoms, 96 k-points, further k-points of its own for the field's response): 46 s on 16 vCPUs (AMD EPYC).", "pydefect, image-charge correction: 2 s on 4 vCPUs (AMD EPYC).", "Its runs, timed or not, include those on its reference."]}}